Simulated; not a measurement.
{"formula": "Ba2Fe2As4O11", "space_group": "I4/mcm", "property": "band gap", "method": {"name": "HSE06, without phonons or spin–orbit coupling", "program": "dft", "known_error": "In our tests on 44 magnetic insulators of 3d metals, HSE06 missed the measured gap, mostly an edge of absorption, by 0.7 eV on average, and was usually too wide."}, "notes": ["Whether the gap is direct is judged in the zone of the magnetic cell, which is twice as large as the crystal's primitive cell and folds its bands.", "Excitations within a partly filled d shell can absorb light far below this gap.", "The remaining notes are on the crystal's structure and ground state.", "r²SCAN+U can choose the wrong magnetic order, or give one to a crystal that really has none."], "values": {"band_gap_eV": 3.76, "gap_type": "direct", "least_direct_gap_eV": 3.76, "sizes_of_the_largest_moments_within_atomic_spheres_μB": {"Fe": 3.76}}, "structure": {"cell": {"a": 8.694, "c": 16.225}, "sites": [["Ba", "8h", 0.1726, 0.6726, 0], ["Fe", "8f", 0, 0, 0.1396], ["As", "16l", 0.1363, 0.6363, 0.3353], ["O", "4a", 0, 0, 0.25], ["O", "8g", 0, 0.5, 0.1168], ["O", "32m", 0.0763, 0.2089, 0.103]], "relaxed_in": "r²SCAN+U (U = 2.5 eV on Fe)", "starting_structure": "a calculated one from the Open Quantum Materials Database"}, "ground_state": {"method": "r²SCAN+U", "program": "dft", "energy_above_hull_meV_per_atom": 0, "band_gap_eV": 2.93, "magnetic_order": "antiferromagnetic"}, "run_times": {"this_property": ["HSE06 single point (76 atoms, 4 k-points, spin-polarised): 26 s on 32 vCPUs (AMD EPYC)."]}}